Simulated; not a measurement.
{"property": "binding energies and charge levels of a defect pair", "host": "α-quartz SiO₂", "formula": "SiO2", "space_group": "P3_221", "defect": "N on a site of O next to an interstitial Na", "symbol": "N_O–Na_i", "method": "The defects' values and the gaps are calculated by DFT, and not measured. The main ones are the hybrid HSE06's, with PBE0's and r²SCAN's beside them where those were obtained. The program is the DFT code, a plane-wave PAW code, at 420 eV, with one mean-value k-point in each supercell. In every functional the cell is held at r²SCAN's lattice, and the host's sites and the distances between them are r²SCAN's. At each charge r²SCAN relaxed many starts in the small cell (sites, bonds made or broken, spins and random moves), and the best of those in the main cell. HSE06 then relaxed the best few at the charges that might be stable, with further starts where a carrier might settle on one atom. PBE0, whose gap is wider, relaxed HSE06's lowest states again. Charged cells have Kumagai and Oba's correction (Phys. Rev. B 89, 195205), by our own code, with the static permittivity. Band edges are the perfect crystal's in the same functional, a hybrid's from a coarse mesh plus r²SCAN's change to a fine one, and they aren't shifted to the measured gap. As a check of the size, r²SCAN's lowest structures were relaxed again in the large cell. There is no spin–orbit coupling, dispersion term or vibrational energy. Each run's spin is collinear and fixed. Open shells with no net spin were tried only on dangling bonds in a covalent crystal, or where some moments had turned over by themselves. Holes on separate anions were mostly tried only with parallel spins, so their net spin is undecided.", "known_error": "Against 60 measured levels of pairs, most of them in Si and none a deep one in an oxide, this method's HSE06 missed by 0.09 eV on average and by at most 0.42, so close levels or spins may be in the wrong order, and 14 of the 60 came out metastable or at or beyond a band's edge. Against 18 measured binding energies HSE06 missed by 0.21 eV on average and by at most 0.74, nearly always binding too strongly. Other functionals' values weren't checked against measurements. Levels in wide-gap oxides and nitrides are probably less sure, since they move with the share of exact exchange. The large cell moved about 95% of r²SCAN's levels and bindings by 0.09 eV or less, though it tends to move a layered host's further. Searching 61 defects again, with three times the random moves, found a lower state in HSE06 for 5 of them, by 0.2 to 0.5 eV, and at 7 of 183 stable charges.", "definitions": "The two parts are nearest neighbours of their kinds of site, and an interstitial lies beside its partner or on an atom beside it. A binding energy is the separate parts' energy less the pair's, so it's positive where they attract. At a fixed charge the parts share it in the cheapest way that their counted states allow, which may leave a hole (h⁺) or an electron (e⁻) to the crystal. At a given Fermi level each has its own stable charge, and electrons come and go at that level. A neutral defect is the lowest of its neutral state and its charged ones with their carriers given to the crystal, at the band's edge or self-trapped. Each charge has the lowest sites, shape and spin that were found for it, so a level may join states on unlike sites. Levels are thermodynamic. Stable charges, structures and unlabelled values are HSE06's. A level at or just beyond an edge is of a localised state, and may lie inside the real gap, above all where HSE06's is too narrow. Another functional's values are for the same charges, from its own valence band, and may lie outside its own gap. They're left out where no such state was obtained in it, or its lowest isn't counted. A state isn't counted if a carrier has over 30% of its weight spread on the far half of the atoms, so shallow, hydrogen-like levels are missing, and such a donor or acceptor shows as charged across the gap. Nor is one in which the host breaks down at an extreme charge, by joining its anions with more holes than the parts bring or by further atoms leaving their sites, though most that have a milder charge's shape do count, as do most pairs with v_O at +2. Such states weren't searched in full. A state's energy is its cell's less the perfect cell's, with its electrons exchanged at the valence band's top and no reservoir for its atoms. Its nearest atoms are in Å from its middle. An atom's moment is the spin in its share of the cell, which can be a neighbour's dangling bond's. A small v is a vacancy.", "notes_with_values_in_HSE06_unless_they_name_another_method": ["Some of these results are doubtful; see the notes after them."], "band_gap_eV": {"HSE06": 7.78, "PBE0": 8.55, "r2SCAN": 6.6}, "binding_energies": {"at_fixed_charge": [{"reaction": "N_O(0) + Na_i(+1) → N_O–Na_i(+1)", "binding_eV": {"HSE06": 0.19, "PBE0": 0.19, "r2SCAN": 0.19, "r2SCAN_in_the_large_cell": 0.18}}, {"reaction": "N_O(-1) + Na_i(+1) → N_O–Na_i(0)", "binding_eV": {"HSE06": 1.38, "PBE0": 1.38, "r2SCAN": 1.36, "r2SCAN_in_the_large_cell": 1.37}}, {"reaction": "N_O(-1) + Na_i(-1) → N_O–Na_i(-2)", "binding_eV": {"HSE06": -0.09, "PBE0": -0.09, "r2SCAN": -0.12, "r2SCAN_in_the_large_cell": -0.01}}], "by_fermi_level_in_HSE06": [{"fermi_level": "the valence band's top", "reaction": "N_O(+1) + Na_i(+1) + e⁻ → N_O–Na_i(+1)", "binding_eV": {"HSE06": -1.13}}, {"fermi_level": "mid-gap", "reaction": "N_O(-1) + Na_i(+1) → N_O–Na_i(0)", "binding_eV": {"HSE06": 1.38}}, {"fermi_level": "the conduction band's bottom", "reaction": "N_O(-1) + Na_i(-1) → N_O–Na_i(-2)", "binding_eV": {"HSE06": -0.09}}], "between_neutral_defects_in_HSE06": {"binding_eV": {"HSE06": 5.03}, "with_their_carriers_in_the_crystal": []}}, "stable_charges_in_HSE06": [1, 0, -2], "charge_transition_levels": [{"transition": "(+1/0)", "above_valence_band_eV": {"HSE06": 2.56, "PBE0": 2.95, "r2SCAN": 1.74, "r2SCAN_in_the_large_cell": 1.72}, "below_conduction_band_in_HSE06_eV": 5.23}, {"transition": "(0/-2)", "above_valence_band_eV": {"HSE06": 7.51, "PBE0": 7.91, "r2SCAN": 6.63, "r2SCAN_in_the_large_cell": 6.57}, "below_conduction_band_in_HSE06_eV": 0.27}], "levels_of_metastable_charges_between": [{"transition": "(-1/-2)", "above_valence_band_eV": {"HSE06": 6.75, "r2SCAN": 5.94}, "below_conduction_band_in_HSE06_eV": 1.04}], "parts_alone": {"N_O": {"stable_charges_in_HSE06": [1, 0, -1], "charge_transition_levels": [{"transition": "(+1/0)", "above_valence_band_eV": {"HSE06": 1.32, "PBE0": 1.71, "r2SCAN": 0.52, "r2SCAN_in_the_large_cell": 0.52}, "below_conduction_band_in_HSE06_eV": 6.47}, {"transition": "(0/-1)", "above_valence_band_eV": {"HSE06": 3.74, "PBE0": 4.14, "r2SCAN": 2.9, "r2SCAN_in_the_large_cell": 2.91}, "below_conduction_band_in_HSE06_eV": 4.04}]}, "Na_i": {"stable_charges_in_HSE06": [1, -1], "charge_transition_levels": [{"transition": "(+1/-1)", "above_valence_band_eV": {"HSE06": 6.78, "PBE0": 7.18, "r2SCAN": 5.89, "r2SCAN_in_the_large_cell": 5.88}, "below_conduction_band_in_HSE06_eV": 1.0}], "levels_of_metastable_charges_between": [{"transition": "(+1/0)", "above_valence_band_eV": {"HSE06": 7.39, "r2SCAN": 6.42}, "below_conduction_band_in_HSE06_eV": 0.39}, {"transition": "(0/-1)", "above_valence_band_eV": {"HSE06": 6.17, "r2SCAN": 5.37}, "below_conduction_band_in_HSE06_eV": 1.62}]}}, "states": [{"method": "HSE06", "charge": 2, "stable_for_fermi_levels_eV": null, "net_spin_μB": 0, "structure": "One N lies 0.90 Å from a 2-fold site of O, with 2 Si at 1.70 to 1.84 Å, 1 O at 1.71 Å and 1 Na at 2.44 Å. One Na lies between the sites, with 5 O at 2.14 to 2.41 Å, 1 N at 2.44 Å and 1 Si at 2.73 Å. Those two atoms are 2.44 Å apart.", "energy_eV": {"HSE06": -1304.225}, "of_which_Kumagai_Oba_correction_eV": 1.596}, {"method": "HSE06", "charge": 1, "stable_for_fermi_levels_eV": [0.0, 2.56], "net_spin_μB": 1, "structure": "One Na lies between the sites, with 5 O at 2.16 to 2.53 Å and 1 N at 2.43 Å. One N lies on a 2-fold site of O, with 2 Si at 1.72 to 1.73 Å and 1 Na at 2.43 Å. Those two atoms are 2.43 Å apart. Its largest moments, in μB, are 0.88 on N.", "energy_eV": {"HSE06": -1305.313}, "of_which_Kumagai_Oba_correction_eV": 0.44, "nearest_atoms": ["Na -0.72 0.58 0.79", "N 0.72 -0.58 -0.79", "Si 1.91 0.54 -0.25", "Si 0.69 -1.82 -1.99", "O -2.63 -0.42 0.94", "O 1.08 1.78 0.41"], "next_state_found": {"method": "HSE06", "higher_by_eV": {"HSE06": 0.08}, "net_spin_μB": 1, "structure": "One N lies 0.37 Å from a 2-fold site of O, with 2 Si at 1.71 Å and 1 Na at 2.44 Å. One Na lies between the sites, with 5 O at 2.18 to 2.46 Å, 1 N at 2.44 Å and 2 Si at 2.80 to 2.82 Å. Those two atoms are 2.44 Å apart. Its largest moments, in μB, are 0.87 on N."}}, {"method": "HSE06", "charge": 0, "stable_for_fermi_levels_eV": [2.56, 7.51], "net_spin_μB": 0, "structure": "One Na lies between the sites, with 5 O at 2.18 to 2.66 Å, 1 N at 2.30 Å and 2 Si at 2.77 to 2.82 Å. One N lies on a 2-fold site of O, with 2 Si at 1.63 Å and 1 Na at 2.30 Å. Those two atoms are 2.30 Å apart.", "energy_eV": {"HSE06": -1302.756}, "of_which_Kumagai_Oba_correction_eV": 0, "nearest_atoms": ["Na -0.18 -0.79 -0.82", "N 0.18 0.79 0.82", "Si 1.28 1.48 -0.16", "Si -1.25 1.08 1.54", "O -2.11 -1.79 -0.79", "O 1.57 0.42 -1.42"], "next_state_found": {"method": "HSE06", "higher_by_eV": {"HSE06": 0.02}, "net_spin_μB": 0, "structure": "One Na lies between the sites, with 1 N at 2.17 Å, 5 O at 2.18 to 2.58 Å and 2 Si at 2.77 to 2.81 Å. One N lies 0.41 Å from a 2-fold site of O, with 2 Si at 1.62 Å and 1 Na at 2.17 Å. Those two atoms are 2.17 Å apart."}}, {"method": "HSE06", "charge": -1, "stable_for_fermi_levels_eV": null, "net_spin_μB": 1, "structure": "One Na lies between the sites, with 4 O at 2.25 to 2.81 Å, 1 N at 2.28 Å and 3 Si at 2.77 to 2.80 Å. One N lies on a 2-fold site of O, with 2 Si at 1.62 to 1.63 Å and 1 Na at 2.28 Å. Those two atoms are 2.28 Å apart. Its largest moments, in μB, are 0.45 on Si and 0.12 on Na.", "energy_eV": {"HSE06": -1294.474}, "of_which_Kumagai_Oba_correction_eV": 0.229}, {"method": "HSE06", "charge": -2, "stable_for_fermi_levels_eV": [7.51, 7.78], "net_spin_μB": 0, "structure": "One Si lies between the sites, with 3 O at 1.63 to 1.69 Å and 1 Si at 2.46 Å. One Na lies between the sites, with 3 O at 2.13 to 2.71 Å and 1 N at 2.27 Å. One N lies on a 2-fold site of O, with 2 Si at 1.61 Å and 1 Na at 2.27 Å. A 4-fold site of Si is empty, 1.65 Å from the Si, 2.11 Å from the Na and 4.30 Å from the N.", "energy_eV": {"HSE06": -1287.728}, "of_which_Kumagai_Oba_correction_eV": 1.128, "nearest_atoms": ["Si 0.44 -2.56 -0.28", "Na -0.29 0.72 -0.12", "N -0.58 2.98 -0.16", "Si -1.99 3.22 0.59", "Si 0.46 3.49 -1.28", "O -0.01 -2.67 1.28", "O 1.82 -1.65 -0.25", "O -0.61 -1.41 -0.94", "O 0.20 0.16 1.87", "O -0.73 -4.19 -2.35", "O -2.28 -4.03 -4.40"], "next_state_found": {"method": "HSE06", "higher_by_eV": {"HSE06": 0.08}, "net_spin_μB": 0, "structure": "One Si lies between the sites, with 3 O at 1.64 to 1.71 Å. One Na lies between the sites, with 4 O at 2.08 to 2.62 Å and 1 N at 2.26 Å. One N lies on a 2-fold site of O, with 2 Si at 1.61 to 1.62 Å and 1 Na at 2.26 Å. A 4-fold site of Si is empty, 1.74 Å from the Si, 1.55 Å from the Na and 3.52 Å from the N."}}], "search": {"charges_tried": [-4, -3, -2, -1, 0, 1, 2], "r2SCAN_relaxations_in_the_small_cell": 430, "r2SCAN_relaxations_in_the_main_cell": 45, "HSE06_relaxations": 19}, "host_crystal": {"lattice": "relaxed in r²SCAN", "primitive_cell_Å": ["4.9208 0.0000 0.0000", "-2.4604 4.2615 0.0000", "0.0000 0.0000 5.4165"], "atoms_Å": ["Si 2.3079 0.0000 3.6110", "Si -1.1539 1.9987 1.8055", "Si 1.3064 2.2628 0.0000", "O -1.0889 3.1153 2.9720", "O 0.3069 1.7608 1.1665", "O 0.7820 3.6469 4.7775", "O 3.2424 0.6146 2.4444", "O 1.3715 1.1462 4.2499", "O 2.7673 2.5007 0.6389"], "static_permittivity_in_r2SCAN_xx_yy_zz": [4.4, 4.4, 4.6], "supercells": {"small": {"atoms": 72, "nearest_image_Å": 10.1}, "main": {"atoms": 144, "nearest_image_Å": 13, "matrix": [[-2, 1, 0], [-2, -3, 0], [2, 1, 2]], "k_point": [0.23, -0.23, -0.25]}, "large": {"atoms": 288, "nearest_image_Å": 16.9}}}, "notes_on_the_results": {"notes_with_values_in_HSE06_unless_they_name_another_method": ["N_O–Na_i(-2) has more of the host's atoms off their sites than at 0, so its further carriers may be held by the rearranged host as much as by the defect.", "N_O–Na_i(-2) has more electrons than such parts usually hold, near the conduction band, so some may be the host's own.", "Na_i(-1) has more of the host's atoms off their sites than at +1, so its further carriers may be held by the rearranged host as much as by the defect."]}, "run_times": ["search of many r²SCAN relaxations, four at a time, in the small cell, 10 runs (72 to 73 atoms): 634 to 1,283 s each on 16 vCPUs (AMD EPYC).", "r²SCAN relaxation, in the main cell, 46 runs: 29 to 241 s each on 8 vCPUs (AMD EPYC).", "HSE06 band edges, in the primitive cell (9 atoms): 14 s on 32 vCPUs (AMD EPYC).", "r²SCAN band edges, in the primitive cell, 2 runs (9 atoms): 5 to 16 s each on 32 vCPUs (AMD EPYC).", "HSE06 relaxation, in the main cell, 20 runs: 5 to 18 s each on one H100.", "r²SCAN relaxation, in the large cell: 27 s on 32 vCPUs (AMD EPYC).", "r²SCAN relaxation, in the large cell, 3 runs: 6 to 8 s each on one H100.", "PBE0 relaxation, in the main cell, 4 runs: 5 to 7 s each on one H100.", "PBE0 band edges, in the primitive cell (9 atoms): 12 s on 32 vCPUs (AMD EPYC)."]}